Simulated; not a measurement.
{"formula": "BaIr2Zn5", "space_group": "Immm", "property": "Mössbauer parameters", "of": {"nucleus": "193Ir"}, "method": {"name": "r²SCAN", "program": "dft", "known_error": "These runs use's own PAW data, which differ from the ground state's."}, "notes": ["Spin–orbit coupling is left out, which can move the gradients at and beside Ir. In our tests it moved some heavy elements' by next to nothing, and Bi's in Bi₂Se₃ by over half."], "values": {"sites": {"Ir": {"isomer_shift_mm_per_s": 0.72, "quadrupole_splitting_mm_per_s": -0.67, "Vzz_1e21_V_per_m2": -3.98, "asymmetry": 0.76, "Vzz_axis": "along b"}}}, "structure": {"cell": {"a": 4.232, "b": 7.406, "c": 10.426}, "sites": [["Ba", "2a", 0, 0, 0], ["Ir", "4j", 0.5, 0, 0.2677], ["Zn", "2d", 0.5, 0, 0.5], ["Zn", "8l", 0, 0.1795, 0.3131]], "relaxed_in": "r²SCAN", "starting_structure": "a calculated one from the Alexandria database"}, "ground_state": {"method": "r²SCAN", "program": "dft", "energy_above_hull_meV_per_atom": 85, "magnetic_order": "none"}, "notes_on_the_results": {"notes": ["The parameters are for atoms at rest. Velocities are for the γ ray of 73 keV. The splitting has the sign of eQVzz, for the ground level's tabulated quadrupole moment Q of +751 mb (Stone, IAEA, INDC(NDS)-0833, 2021).", "By Löwdin's projections in the DFT code, Ir's d orbitals hold 8.65 electrons, and dxy + dx²−y² − (dxz + dyz)/2 − dz² is +0.02, with z along the axis of Vzz. These counts move charge from anions to cations, so they compare only between sites with like neighbours, and to about 0.03 electron. A positive imbalance makes Vzz more positive, but uneven p orbitals, which aren't counted, often outweigh it.", "The isomer shift is against Ir metal, from the density at the nucleus by a straight line that is fitted to the measured shifts of 7 sites. So few sites make the known error itself unsure, and five of them are complex ions, which we calculated in salts of our own choice."]}, "run_times": {"this_property": ["r²SCAN single point with electric field gradients (8 atoms, 2,400 k-points): 2.0 min on 4 vCPUs (Intel Xeon).", "r²SCAN single point with electric field gradients on a coarser k-mesh as a check (8 atoms, 1,215 k-points): 30 s on 4 vCPUs (Intel Xeon).", "r²SCAN single point (8 atoms, 540 k-points): 32 s on 4 vCPUs (Intel Xeon).", "Together these used 12 vCPU-minutes."]}}